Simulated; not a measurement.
{"formula": "Ba8Pt2Ag3", "space_group": "C2/m", "property": "Bader charges", "method": {"name": "r²SCAN, with Bader's analysis of the density", "program": "our DFT code", "known_error": "In our tests on over 100 crystals, our DFT code's and VASP's mean charges of an element differed by 0.01 e in the median, and by about 0.3 e at most, in perchlorates, where our DFT code's match a calculation with all the electrons."}, "notes": ["Sites are numbered by element in the order of the structure's list, and are given only where an element's atoms differ by 0.05 e or more.", "A Bader charge is not an oxidation state: in a salt it's usually smaller, and in an alloy it also counts how the atoms share the space.", "Our own script averages the atoms' charges, and gives any maximum of the density on a bond between two like atoms of a non-metal or metalloid to those atoms.", "The values leave out spin–orbit coupling."], "caution": "Some of these results are doubtful; see the notes after them.", "values": {"mean_charges_e": null}, "structure": {"cell": {"a": 16.463, "b": 9.378, "c": 8.043, "beta": 109}, "sites": [["Ba", "4i", 0.1299, 0, 0.7402], ["Ba", "4i", 0.3677, 0, 0.2715], ["Ba", "8j", 0.1372, 0.2436, 0.2715], ["Pt", "4i", 0.2518, 0, 0.5071], ["Ag", "2a", 0, 0, 0], ["Ag", "4h", 0, 0.2492, 0.5]], "relaxed_in": "r²SCAN", "starting_structure": "a calculated one from the Alexandria database"}, "ground_state": {"method": "r²SCAN", "program": "our DFT code", "energy_above_hull_meV_per_atom": 64, "magnetic_order": "ferromagnetic", "kind_of_order_is_decided_in_this_method": false}, "notes_on_the_results": {"notes": ["A run for this analysis departs from the ground state's: a moment differs by 0.73 μB. So one of the two isn't converged, or they are in different states. For that reason its figures, which follow, don't count as the crystal's values.", "Bader charges, in e, as each element's mean: Ba +0.93, Pt −1.81 and Ag −1.28.", "Where an element's atoms differ, their charges by site are: Ba1 +0.95, Ba2 +0.73, Ba3 +1.03, Ag1 −1.22 and Ag2 −1.31.", "The atoms' regions have mean volumes, in Å³, of: Ba 43.9, Pt 45.8 and Ag 48.2.", "The remaining notes are on the crystal's structure and ground state.", "The magnetic order is undecided, since no order with opposed spins was tried. DFT often gives a metal weak moments that the real one lacks, so this one's may not be real."]}, "run_times": {"this_property": ["Our DFT code, r²SCAN single point with Bader charges (13 atoms, 162 k-points, spin-polarised): 8.7 min on 16 vCPUs (Intel Xeon)."]}}